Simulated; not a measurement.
{"formula": "HgInF", "space_group": "P4/nmm", "property": "band gap", "method": {"name": "HSE06, without phonons or spin–orbit coupling, but for the values that name the coupling", "program": "dft", "known_error": "In our tests HSE06 closed several narrow gaps, of up to 0.3 eV, and an optical one of 0.75 eV. A zero can also be false where the real crystal has a lower symmetry."}, "notes": ["The calculation keeps the crystal's symmetry, so it could miss a gap that needs orbitals or charges to order, or atoms to pair."], "values": {"band_gap_eV": 0.0, "band_gap_with_spin_orbit_eV": 0.0}, "structure": {"origin_choice": 2, "cell": {"a": 3.903, "c": 8.559}, "sites": [["Hg", "2c", 0.25, 0.25, 0.3905], ["In", "2c", 0.25, 0.25, 0.8312], ["F", "2a", 0.75, 0.25, 0]], "relaxed_in": "r²SCAN", "starting_structure": "a calculated one from the Alexandria database"}, "ground_state": {"method": "r²SCAN", "program": "dft", "energy_above_hull_meV_per_atom": 26, "band_gap_eV": 0.0, "band_gap_with_spin_orbit_eV": 0.0, "magnetic_order": "none"}, "notes_on_the_results": {"notes": ["When HSE06 is made self-consistent with spin–orbit coupling, there is still no gap."]}, "run_times": {"this_property": ["HSE06 single point (6 atoms, 128 k-points): 16 s on 16 vCPUs (Intel Xeon).", "r²SCAN+SOC single point with band energies (6 atoms, 196 k-points, with a search for the band edges over many further k-points): 10 s on 16 vCPUs (Intel Xeon).", "HSE06+SOC single point (6 atoms, 128 k-points): 3.0 min on 16 vCPUs (Intel Xeon).", "Together these used 55 vCPU-minutes."]}}